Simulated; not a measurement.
{"material": "amorphous Ta₆₇Ti₁₃Ge₁₂Hf₈ oxide", "nominal_atomic_percent": {"Ge": 3.6, "Hf": 2.4, "O": 70.01, "Ta": 20.09, "Ti": 3.9}, "how_its_cells_were_made": "The learned potential PET-MAD-S 1.6 cooled 6 melts of about 100 atoms (starting temperature 4100 to 4500 K) at 91 to 99 K/ps, with its pressure corrected to DFT's, to 45% of their starting temperature, and then to 300 K in a few ps. VASP, in r²SCAN+rVV10 without spin, then relaxed each glass's atoms and volume at 0 K. Springs kept the hot anions from pairing. So fast a quench leaves more disorder than a real glass has, and the composition may really crystallise or unmix.", "cell": "Number 6 of 6. One cell's values scatter about the glass's.", "atoms_in_the_cell": {"Ge": 4, "Hf": 2, "O": 70, "Ta": 20, "Ti": 4}, "structure": {"method": "A learned potential's quench, last relaxed in r²SCAN+rVV10 by our DFT code.", "cubic_cell_side_angstrom": 11.236, "positions_angstrom": {"Ge": [[6.67, 10.77, 8.51], [9.89, 2.64, 3.94], [0.91, 0.94, 7.73], [10.07, 10.74, 3.51]], "Hf": [[2.34, 10.93, 1.88], [7.77, 11.01, 0.5]], "O": [[6.98, 9.63, 4.85], [3.65, 4.66, 1.95], [3.87, 10.11, 0.67], [0.36, 9.21, 10.15], [2.5, 6.25, 11.13], [4.91, 0.65, 4.2], [10.58, 2.59, 10.41], [5.57, 2.33, 0.62], [4.98, 4.97, 4.28], [1.38, 1.07, 3.26], [5.66, 3.12, 5.94], [6.18, 5.51, 1.69], [9.54, 7.8, 9.31], [8.56, 3.42, 4.77], [2.96, 7.04, 2.9], [3.53, 1.24, 1.85], [9.48, 10.33, 10.68], [3.93, 4.34, 7.57], [0.13, 3.12, 4.77], [9.61, 0.96, 4.32], [8.22, 2.38, 8.83], [6.38, 2.86, 3.14], [4.5, 9.59, 6.33], [1.48, 8.16, 5.32], [1.45, 8.84, 1.13], [10.92, 11.22, 8.48], [11.19, 7.54, 3.43], [8.08, 1.76, 0.29], [10.84, 8.9, 7.22], [5.37, 9.64, 8.9], [2.45, 3.5, 9.82], [4.63, 4.67, 10.69], [5.47, 7.13, 9.53], [3.61, 7.23, 7.09], [1.12, 0.55, 6.03], [2.85, 2.46, 6.53], [0.28, 10.08, 2.71], [8.99, 7.35, 5.78], [0.08, 2.51, 7.76], [6.48, 0.1, 2.02], [9.54, 5.5, 1.17], [8.22, 10.02, 8.2], [5.56, 7.39, 3.92], [9.37, 4.28, 7.09], [1.44, 3.36, 0.99], [7.74, 6.87, 11.03], [9.94, 5.26, 3.82], [10.1, 2.65, 2.21], [6.39, 7.64, 6.76], [7.43, 5.63, 5.22], [2.41, 1.05, 8.62], [9.89, 8.13, 1.1], [4.85, 7.35, 0.85], [6.32, 0.39, 7.02], [3.15, 2.99, 4.22], [7.1, 4.36, 10.37], [3.23, 8.52, 9.78], [9.32, 10.68, 1.9], [1.36, 6.88, 8.42], [2.43, 5.28, 5.56], [0.65, 0.39, 0.66], [9.81, 9.58, 4.74], [2.8, 9.74, 3.37], [0.16, 6.65, 10.94], [6.8, 0.44, 9.96], [8.15, 7.44, 3.26], [9.75, 4.92, 9.53], [5.17, 2.27, 9.11], [6.6, 9.44, 0.03], [11.13, 6.27, 6.13]], "Ta": [[3.48, 2.71, 8.47], [6.13, 5.92, 11.0], [9.81, 3.23, 8.67], [1.89, 6.75, 6.52], [9.43, 5.43, 5.64], [6.59, 3.92, 4.64], [9.57, 6.39, 10.62], [4.66, 6.13, 2.66], [6.75, 2.49, 10.38], [4.84, 8.9, 10.94], [2.94, 4.51, 0.19], [1.67, 1.98, 4.82], [9.95, 9.6, 8.82], [0.05, 2.22, 0.8], [9.7, 6.73, 2.56], [5.31, 1.47, 2.35], [7.08, 7.72, 4.93], [10.87, 9.7, 0.76], [1.59, 7.64, 10.1], [5.59, 10.74, 5.51]], "Ti": [[10.71, 8.25, 5.59], [3.79, 3.96, 5.73], [5.04, 8.02, 7.87], [1.75, 8.31, 3.13]]}}, "density": {"method": "The volume that VASP's r²SCAN+rVV10 gave after the learned potential's quench.", "known_error": "It was 4% from the measured density (root mean square) in 45 oxide glasses and dense films.", "g_per_cm3": 6.53}, "thermal_conductivity": {"method": "Calculated by the harmonic theory of Allen and Feldman, in r²SCAN+rVV10 without spin, by our plane-wave PAW DFT code. That relaxed the cell's atoms again at its volume, to 0.003 eV/Å, and found its force constants by perturbation theory, at 500 eV and Γ. They were interpolated to 4×4×4 wavevectors, with the long-ranged forces of the Born charges. A mode's diffusivity sums its couplings to the others by the heat flux, and we gave that sum's delta function a Gaussian's standard deviation of 1.1 meV, which is four spacings of the lower half of the modes. The modes have Bose–Einstein statistics, and the structure is frozen at every temperature. Anharmonicity, the long free paths of sound waves, any electrons' heat and a film's interfaces are left out.", "known_error": "It usually reads low, and it failed its check on films. For about 55 bulk oxide glasses at room temperature, it gave a median 0.8 of the measured value, and 0.65 to 1.1 for eight in ten. About a quarter of those were measured as diffusivities, which we multiplied by our own heat capacities. For 19 oxide and nitride films the median was 0.8 too, but that range was 0.5 to 1.6, and it predicted the changes between one laboratory's films no better than assuming none. In–Zn and In–Ga–Zn oxides read 0.45 to 0.75, and no oxide of Hf or Zr could be checked. Other temperatures are nearly unchecked, and the cold values can be much lower still, as Si₃N₄'s was at 100 K.", "at_300_k_w_per_m_k": 0.633, "along_x_y_and_z_at_300_k_w_per_m_k": [0.683, 0.585, 0.632], "by_temperature_w_per_m_k": {"100 K": 0.347, "150 K": 0.456, "200 K": 0.533, "250 K": 0.59, "300 K": 0.633, "400 K": 0.692, "500 K": 0.727, "600 K": 0.75}}, "dielectric_response": {"method": "Perturbation theory in r²SCAN+rVV10 by our DFT code, on a shifted 2×2×2 mesh, with the ions' part from the harmonic modes at Γ. One soft mode can dominate that part in a cell.", "known_error": "These weren't themselves checked against measurements. In 356 oxide cells both constants were a median 2% above those of a method in VASP, whose static constant erred by about 25% against measured oxides. That one was 1.6 to 1.8 times too high for five of nine films with much La or Zr, and only 0.4 to 0.6 of the four highest measured constants, those of Nb₂O₅, SrTa₂O₆, LaLuO₃ and a bismuth borate.", "electronic_dielectric_constant": 4.03, "static_dielectric_constant": 16.4, "mean_born_charges_e": {"Ge": 3.96, "Hf": 5.32, "O": -2.37, "Ta": 6.01, "Ti": 4.89}}, "run_times": ["r²SCAN+rVV10 relaxation, perturbation theory with a field and Allen–Feldman sums in our DFT code (100 atoms): 666 s on 16 vCPUs (AMD EPYC)."]}